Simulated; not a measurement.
{"formula": "Y4In2CN", "space_group": "P-3m1", "property": "electric field gradients and quadrupole couplings", "method": {"name": "r²SCAN", "program": "dft", "known_error": "In our tests on 74 crystals, 83 quadrupole couplings of various elements lay typically 10% from the measured ones, and within 25% four times in five, though small ones can be far off."}, "notes": ["The gradients are for atoms at rest. Vzz is the tensor's principal value of largest size. A coupling is the size of eQVzz/h, for the isotope's tabulated quadrupole moment Q (Stone, IAEA, INDC(NDS)-0833, 2021). A site's number counts its element's sites in the structure's order.", "Spin–orbit coupling is left out, which can move the gradients at and beside In. In our tests it moved some heavy elements' by next to nothing, and Bi's in Bi₂Se₃ by over half."], "caution": "Some of these results are doubtful; see the notes after them.", "values": {"sites": {"Y1": {"Vzz_1e21_V_per_m2": 1.76, "asymmetry": 0.0}, "Y2": {"Vzz_1e21_V_per_m2": 1.81, "asymmetry": 0.0}, "In": {"Vzz_1e21_V_per_m2": -32.7, "asymmetry": 0.0, "Vzz_axis": "along c", "isotope": "115In", "quadrupole_coupling_size_MHz": 611, "highest_NQR_line_MHz": 102}, "C": {"Vzz_1e21_V_per_m2": 0.57, "asymmetry": 0.0}, "N": {"Vzz_1e21_V_per_m2": -0.02}}}, "structure": {"cell": {"a": 3.577, "c": 15.949}, "sites": [["Y", "2d", "1/3", "2/3", 0.0851], ["Y", "2d", "1/3", "2/3", 0.4165], ["In", "2d", "1/3", "2/3", 0.7465], ["C", "1a", 0, 0, 0], ["N", "1b", 0, 0, 0.5]], "relaxed_in": "r²SCAN", "starting_structure": "a calculated one from the Open Quantum Materials Database"}, "ground_state": {"method": "r²SCAN", "program": "dft", "energy_above_hull_meV_per_atom": 109, "magnetic_order": "none"}, "notes_on_the_results": {"notes": ["By Löwdin's projections, In's p orbital along the axis of Vzz holds 1.12 electrons, and the two across it 0.58 each on average. These counts move charge from anions to cations, so they compare only between sites with like neighbours, and to about 0.03 electron. In our tests such counts followed large changes of a gradient, but not always those of about 10%.", "At Y1, Y2, C and N, a coarser mesh of k-points may change the gradient by up to a quarter, or by 0.04 × 10²¹ V/m² where it is small.", "At N the asymmetry comes out as 0.00, and 14N's coupling and highest NQR line as 0.0076 and 0.0057 MHz. Only Vzz is given as a value, and it shows only that the gradient is near zero, since in a metal so small a one may be mostly the k-mesh's noise."]}, "run_times": {"this_property": ["r²SCAN single point with electric field gradients, 2 runs (8 atoms): 6 s (1,296 k-points) and 9 s (2,304 k-points) on 16 vCPUs (AMD EPYC).", "r²SCAN single point (8 atoms, 784 k-points): 17 s on 4 vCPUs (AMD EPYC).", "Together these used 5.1 vCPU-minutes."]}}